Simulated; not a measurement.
{"formula": "Zr2Ti3Ga4", "space_group": "P2_1/c", "property": "relaxed structure and formation energy", "method": {"name": "r²SCAN", "program": "dft", "known_error": "On alloys and other crystals with few anions or none in our tests, it missed measured formation enthalpies by 0.05 eV per atom and volumes by 1.5% on average. Its competing phases and elements may have used any of our builds. Put on one zero, their energies agreed within 0.13 meV per atom in nine of ten, but about one magnetic run in fifty ended in another state."}, "notes": ["A learned potential took the relaxation's first steps, and DFT finished it. No distortion of lower symmetry was looked for, except any that an order of spins or orbitals brings, so the crystal may be unstable against one.", "The hull is built from a list of measured and predicted phases of these elements, in the same method. Most of those were relaxed by a learned potential and then loosely by DFT, which in a few left the potential's cell as it was.", "In our tests the cohesive energies of 22 transition metals missed by 0.4 eV per atom on average, and a compound carries its elements' errors in proportion.", "The states at the Fermi level are averaged over about 0.1 eV.", "A label such as Ti1 counts that element's sites, in the structure's order.", "The formation energy is relative to ω-Zr (lower in r²SCAN than its usual form), ω-Ti (lower in r²SCAN than its usual form) and α-Ga.", "Our list of phases has no other structure of this formula, so none was compared.", "r²SCAN can give a metal moments that are too large, or that the real one lacks, and can choose the wrong order."], "caution": "Some of these results are doubtful; see the notes after them.", "structure": {"cell": {"a": 7.031, "b": 7.018, "c": 6.822, "beta": 109.64}, "sites": [["Zr", "4e", 0.309, 0.168, 0.4325], ["Ti", "2a", 0, 0, 0], ["Ti", "4e", 0.2482, 0.6817, 0.2549], ["Ga", "4e", 0.012, 0.1274, 0.6327], ["Ga", "4e", 0.424, 0.5369, 0.6443]], "relaxed_in": "r²SCAN", "before_relaxation": {"source": "a guess, made by putting other elements into another crystal's structure, and relaxing or resizing it with learned potentials", "space_group": "P2_1/c", "cell": {"a": 7.007, "b": 6.997, "c": 6.797, "beta": 109.21}, "sites": [["Zr", "4e", 0.3065, 0.1709, 0.4324], ["Ti", "2a", 0, 0, 0], ["Ti", "4e", 0.2481, 0.6765, 0.2528], ["Ga", "4e", 0.0089, 0.1293, 0.6336], ["Ga", "4e", 0.4202, 0.5367, 0.6435]]}}, "values": {"formation_energy_eV_per_atom": -0.619, "energy_above_hull_meV_per_atom": 0, "cohesive_energy_eV_per_atom": 4.71, "band_gap_eV": 0.0, "states_at_fermi_level_per_eV_per_atom": 0.58, "unenhanced_sommerfeld_coefficient_mJ_per_K2_per_mol_of_atoms": 1.37, "density_g_per_cm3": 6.34, "volume_Å3_per_atom": 17.62, "magnetic_order": "antiferromagnetic", "kind_of_order_is_decided_in_this_method": false, "net_moment_μB_per_formula_unit": 0.0, "dimensions_of_bonding": 3, "is_polar": false, "nearest_neighbours_Å": {"Ga–Ga": 2.51, "Ti–Ga": 2.57, "Zr–Ga": 2.77}, "neighbours": {"Zr": "7 Ga at 2.77 to 3.01 Å, 8 Ti at 3.24 to 3.78 Å and 3 Zr (1 at 3.46 and 2 at 3.60 Å)", "Ti1": "6 Ga (2 at 2.69, 2 at 2.76 and 2 at 2.82 Å), 4 Ti (2 at 3.00 and 2 at 3.07 Å) and 4 Zr (2 at 3.24 and 2 at 3.32 Å)", "Ti2": "6 Ga at 2.57 to 2.72 Å, 2 Ti at 3.00 and 3.07 Å and 6 Zr at 3.30 to 3.78 Å [2 more Ti at 3.54 Å]", "Ga1": "1 Ga at 2.51 Å, 5 Ti (1 at 2.58, 3 at 2.69 and 1 at 2.76 Å) and 3 Zr (1 at 2.78, 1 at 2.87 and 1 at 2.99 Å)", "Ga2": "4 Ti at 2.57 to 2.82 Å, 1 Ga at 2.59 Å and 4 Zr at 2.77 to 3.01 Å"}, "lowest_mixture_of_other_formulas": [{"formula": "Ti5Ga3", "space_group": "I4/mcm", "share_of_atoms": 0.444, "formation_energy_eV_per_atom": -0.507, "structure_is_from": "the Materials Project"}, {"formula": "ZrGa", "space_group": "I4_1/amd", "share_of_atoms": 0.444, "formation_energy_eV_per_atom": -0.724, "structure_is_from": "the Materials Project"}, {"formula": "TiGa", "space_group": "P4/mmm", "share_of_atoms": 0.111, "formation_energy_eV_per_atom": -0.527, "structure_is_from": "the Materials Project"}], "energy_above_that_mixture_meV_per_atom": -13}, "notes_on_the_results": {"notes": ["The relaxed crystal is itself among the listed phases, one built by analogy with a form of Zr₂Nb₃Ga₄.", "The magnetic order is undecided, since the lowest states are too close to rank with confidence."]}, "run_times": {"relaxation_and_ground_state": ["The learned potential PET-MAD, first guess at the structure, which DFT may not use (18 atoms): 10 s on 4 vCPUs (Intel Xeon).", "r²SCAN single point (18 atoms, 36 k-points, spin-polarised): 20 s on 4 vCPUs (AMD EPYC).", "r²SCAN single point, 23 runs: from 7 s (18 atoms, 144 k-points, light settings) to 3.0 min (18 atoms, 144 k-points, spin-polarised, light settings) on 16 vCPUs, summing to 18 min.", "r²SCAN relaxation (18 atoms, 150 k-points, spin-polarised, 5 steps): 47 s on 16 vCPUs (AMD EPYC).", "r²SCAN single point (18 atoms, 144 k-points, spin-polarised, light settings): 2.1 min on 16 vCPUs (AMD EPYC).", "r²SCAN single point with band energies (36 atoms, 160 k-points, bands at 124 k-points, spin-polarised): 2.6 min on 16 vCPUs (AMD EPYC).", "Together these used 6.2 vCPU-hours."]}}